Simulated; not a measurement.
{"formula": "Sc3AsOS", "space_group": "P2_1/m", "property": "plasma frequency and Fermi velocity", "method": {"name": "r²SCAN", "program": "The DFT code and BoltzTraP2 26.3.1", "known_error": "In our tests on 28 metals, its plasma frequencies missed the measured ones by 13% in the median and were mostly too high, most of all in the magnets Fe and FeSn, at 1.7 and 2.6 times the measured."}, "notes": ["BoltzTraP2 interpolated the bands from 1900 irreducible k-points. The sums over the Fermi surface are at 300 K, without spin–orbit coupling. The plasma frequency is Drude's, unscreened. All electrons are taken to have one mean free path λ, which isn't calculated. Correlations that make electrons heavier are left out."], "values": {"plasma_frequency_eV": 2.53, "rms_fermi_velocity_1e5_m_per_s": 3.23, "resistivity_times_mean_free_path_1e-16_ohm_m2": 28.0, "lowest_plasma_frequency_eV": 1.17, "highest_plasma_frequency_eV": 3.07, "resistivity_times_mean_free_path_along_best_axis_1e-16_ohm_m2": 19.2, "resistivity_times_mean_free_path_along_worst_axis_1e-16_ohm_m2": 91.6}, "structure": {"cell": {"a": 7.613, "b": 3.671, "c": 7.98, "beta": 99.48}, "sites": [["Sc", "2e", 0.0947, 0.25, 0.3397], ["Sc", "2e", 0.3291, 0.25, 0.995], ["Sc", "2e", 0.6033, 0.25, 0.3567], ["As", "2e", 0.6653, 0.25, 0.7097], ["O", "2e", 0.6, 0.25, 0.0915], ["S", "2e", 0.1498, 0.25, 0.6669]], "relaxed_in": "r²SCAN", "starting_structure": "a calculated one from the Alexandria database"}, "ground_state": {"method": "r²SCAN", "program": "dft", "energy_above_hull_meV_per_atom": 102, "magnetic_order": "none"}, "notes_on_the_results": {"notes": ["The plasma frequency is 3.07 eV along b, 2.90 normal to the bc plane and 1.17 along c, with a root mean square of 2.53. On their own k-mesh, these sums have 0.43 states per eV and atom at the Fermi level.", "The resistivity times λ is 19.2 × 10⁻¹⁶ Ω m² along b, 22.7 at 4° from the normal to the bc plane and 91.6 at 4° from c, with a harmonic mean of 28.0."]}, "run_times": {"this_property": ["r²SCAN single point with band energies, 7 runs (12 atoms, 210 k-points): from 8 s (bands at 99 k-points) to 68 s (bands at 688 k-points) on 16 vCPUs, summing to 3.2 min.", "BoltzTraP2, band interpolation and Boltzmann transport, 4 runs (12 atoms, 6 bands): from 3 s (99 irreducible k-points) to 21 s (1,900 irreducible k-points) on 4 vCPUs (AMD EPYC), summing to 32 s.", "Together these used 53 vCPU-minutes."]}}